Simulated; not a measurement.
{"formula": "Zn3(PO4)2", "space_group": "P2_1/c", "property": "elastic stiffness", "method": {"name": "r²SCAN, from the stresses under strains of about 1% with the atoms relaxed, at 0 K", "program": "dft", "known_error": "In our tests of r²SCAN on semiconductors and insulators without moments, the bulk modulus was typically 6% from the measured one (167 crystals), and the shear modulus 4%, mostly too high (57)."}, "notes": ["The constants are the independent ones, in Voigt's notation, with x along a and y in the plane of a and b.", "The first three moduli are a polycrystal's, as Hill's means of Reuss's and Voigt's bounds, and they give the sound speeds and the Debye temperature. The hydrostatic bulk modulus is a single crystal's, in the limit of zero pressure. The minimum conductivity is Cahill's estimate of what vibrations alone would carry in the same solid fully disordered, at high temperature, and isn't the crystal's.", "An elastically stable crystal can still have unstable vibrations.", "The remaining notes are on the crystal's structure and ground state.", "A crystal with this formula and space group has been made, but this one began from another, predicted structure, and needn't have the same arrangement of atoms.", "The gap in r²SCAN is typically 20 to 30% too narrow, by our tests."], "caution": "The crystal's structure or ground state is in some doubt; see the notes after the results.", "values": {"bulk_modulus_GPa": 88.2, "shear_modulus_GPa": 38.9, "young_modulus_GPa": 102, "poisson_ratio": 0.31, "elastically_stable": true, "elastic_constants_GPa": {"C11": 180, "C12": 84.0, "C13": 35.1, "C22": 137, "C23": 71.8, "C33": 123, "C44": 33.8, "C55": 37.5, "C66": 52.3, "C15": -3.8, "C25": -5.7, "C35": -13.5, "C46": -2.9}, "density_g_per_cm3": 4.42, "hydrostatic_bulk_modulus_GPa": 85.1, "bulk_modulus_bounds_GPa": [85.1, 91.3], "shear_modulus_bounds_GPa": [36.5, 41.3], "universal_anisotropy_index": 0.74, "bulk_over_shear_modulus": 2.27, "young_moduli_along_x_y_z_GPa": [128, 71.3, 81.7], "linear_compressibilities_along_x_y_z_per_TPa": [3.45, 2.0, 6.3], "longitudinal_sound_speed_km_per_s": 5.63, "transverse_sound_speed_km_per_s": 2.97, "mean_sound_speed_km_per_s": 3.32, "debye_temperature_K": 442, "minimum_lattice_thermal_conductivity_W_per_m_K": 1.3}, "measured": ["Measured on Zn3(PO4)2 (monoclinic): density 4 g/cm³ (288 K).", "Measured on Zn3(PO4)2 (monoclinic, C2/c): density 3.83 g/cm³."], "structure": {"cell": {"a": 4.886, "b": 9.214, "c": 8.071, "beta": 126.95}, "sites": [["Zn", "2a", 0, 0, 0], ["Zn", "4e", 0.1515, 0.1295, 0.6592], ["P", "4e", 0.3402, 0.6837, 0.3392], ["O", "4e", 0.0858, 0.5867, 0.1517], ["O", "4e", 0.2113, 0.6594, 0.8032], ["O", "4e", 0.3114, 0.1786, 0.126], ["O", "4e", 0.381, 0.6213, 0.5314]], "relaxed_in": "r²SCAN", "starting_structure": "a calculated one from the Alexandria database"}, "ground_state": {"method": "r²SCAN", "program": "dft", "energy_above_hull_meV_per_atom": 8, "magnetic_order": "none"}, "notes_on_the_results": {"notes": ["The remaining notes are on the crystal's structure and ground state.", "The crystal lies 8 meV per atom above another structure of this formula, a measured one (COD 1534346) in space group C2/c."]}, "run_times": {"this_property": ["r²SCAN relaxation in a fixed cell for the elastic constants, 9 runs (26 atoms, 72 k-points): from 17 s (4 steps) to 46 s (6 steps) on 16 vCPUs (Intel Xeon), summing to 4.7 min."]}}